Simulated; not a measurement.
{"formula": "Ba2TaAs3", "space_group": "Cmcm", "property": "lattice thermal conductivity", "of": {"temperature_K": 600}, "method": {"name": "the phonons' Boltzmann equation with three-phonon, four-phonon and isotope scattering but none by electrons, and wave-like tunnelling between branches, on forces from r²SCAN+rVV10", "program": "The DFT code, phono3py 4.13 and FourPhonon 1.3, with our own scripts for the force constants", "known_error": "In our test on six metals, against the lattice's part in published calculations that have the electrons' scattering, three came within 15% and three were about 2 to 4 times too high, and four carbides and nitrides that we checked for their high values were 4 to 9 times too high."}, "notes": ["The crystal is taken as perfectly ordered, and any mixing of its elements on one kind of site, as in a solid solution, would usually lower the conductivity, and greatly if their masses differ widely.", "The conductivity is a mean over directions, for the perfect lattice as it is at 0 K, whether or not that survives to this temperature.", "The force constants were fitted to the forces in 118 randomly displaced supercells, without the long-range forces of Born charges, which need a gap.", "The strongest bonds set the cubic forces' share, which says little of a loosely held atom.", "The carriers' medians are weighted by the heat that each mode carries, and that of the free path needn't be the product of the other two. These medians follow whichever modes still carry the heat, so more scattering can raise them.", "Branches are counted from the lowest at each wavevector.", "The phonons' mesh has 770 wavevectors, and a listed mode's share of the heat is that of all its equivalent wavevectors together. The modes nearest Γ also stand for the longer waves that the mesh misses, so their shares, and those of the lowest frequencies, depend on the mesh.", "Tunnelling between branches is in the conductivity, and is left out of the shares of the heat and of the medians.", "An element's sites are numbered in the order in which the structure lists them.", "The heat capacity and the diffusivity too are the vibrations' alone.", "The supercells' electrons are smeared by 0.2 eV, which weakens any anomaly that comes from the Fermi surface.", "Wavevectors q are in the reciprocal axes of the conventional cell.", "The values leave out spin–orbit coupling."], "caution": "Some of these results are doubtful; see the notes after them.", "structure": {"cell": {"a": 12.879, "b": 9.134, "c": 5.756}, "sites": [["Ba", "8g", 0.1458, 0.1691, 0.25], ["Ta", "4c", 0, 0.5843, 0.25], ["As", "4c", 0, 0.8534, 0.25], ["As", "8e", 0.3442, 0, 0]], "relaxed_in": "r²SCAN+rVV10", "starting_structure": "a guess, made by putting other elements into another crystal's structure, and relaxing or resizing it with learned potentials"}, "values": {"conductivity_W_per_m_K": 1.2, "conductivity_by_axis_W_per_m_K": {"a": 1.1, "b": 1.0, "c": 1.6}, "isotopically_pure_conductivity_W_per_m_K": 1.2, "conductivity_in_100_nm_grains_W_per_m_K": 1.1, "conductivity_by_axis_within_one_100_nm_grain_W_per_m_K": {"a": 0.88, "b": 0.86, "c": 1.4}, "frequency_below_which_heat_is_carried_in_100_nm_grains_cm-1": {"50%": 52, "90%": 124}, "percent_of_heat_by_the_lowest_three_branches_in_100_nm_grains": 52, "lattice_thermal_diffusivity_mm2_per_s": 0.85, "isochoric_heat_capacity_MJ_per_m3_K": 1.45, "heat_carriers": {"median_free_path_nm": 8.2, "median_speed_km_per_s": 1.8, "median_lifetime_ps": 4.7, "percent_of_heat_capacity_that_carries_half_the_heat": 2.4}, "frequency_below_which_heat_is_carried_cm-1": {"50%": 45, "90%": 106}, "percent_of_heat_by_frequency_cm-1": {"0 to 20": 17, "20 to 40": 27, "40 to 60": 20, "60 to 80": 15, "80 to 100": 9, "100 to 120": 2, "120 to 140": 1, "140 to 160": 1, "160 to 180": 2, "over 180": 5}, "percent_of_heat_by_branch": {"1": 21, "2": 20, "3": 17, "4": 6, "5": 3, "6": 4, "7 to 36": 29}, "modes_that_carry_the_most_heat": [{"branch": 3, "at": "q = (1/5, 0, 0)", "equivalent_wavevectors": 2, "frequency_cm-1": 18, "speed_km_per_s": 3.5, "lifetime_ps": 40, "percent_of_heat": 2.6}, {"branch": 3, "at": "q = (1/5, 1/7, 0)", "equivalent_wavevectors": 4, "frequency_cm-1": 26, "speed_km_per_s": 3.4, "lifetime_ps": 15, "percent_of_heat": 1.7}, {"branch": 1, "at": "q = (0, 1/7, 0)", "equivalent_wavevectors": 2, "frequency_cm-1": 10, "speed_km_per_s": 1.8, "lifetime_ps": 88, "percent_of_heat": 1.6}, {"branch": 3, "at": "q = (1/5, 1/7, 1/11)", "equivalent_wavevectors": 8, "frequency_cm-1": 34, "speed_km_per_s": 3.5, "lifetime_ps": 7.8, "percent_of_heat": 1.6}, {"branch": 1, "at": "q = (1/5, 0, 0)", "equivalent_wavevectors": 2, "frequency_cm-1": 9, "speed_km_per_s": 1.8, "lifetime_ps": 83, "percent_of_heat": 1.5}, {"branch": 3, "at": "q = (0, 1/7, 1/11)", "equivalent_wavevectors": 4, "frequency_cm-1": 28, "speed_km_per_s": 3.7, "lifetime_ps": 12, "percent_of_heat": 1.5}, {"branch": 2, "at": "q = (0, 1/7, 0)", "equivalent_wavevectors": 2, "frequency_cm-1": 12, "speed_km_per_s": 2.3, "lifetime_ps": 47, "percent_of_heat": 1.4}, {"branch": 1, "at": "q = (0, 0, 1/11)", "equivalent_wavevectors": 2, "frequency_cm-1": 13, "speed_km_per_s": 2.4, "lifetime_ps": 40, "percent_of_heat": 1.2}], "heat_capacity_weighted_anharmonic_linewidth_percent_of_frequency": 2.8, "cubic_forces_at_classical_thermal_displacements_percent_of_harmonic": 25, "four_phonon_percent_of_heat_carrying_phonons_scattering": 10, "tunnelling_percent_of_conductivity": 10}, "ground_state": {"method": "r²SCAN+rVV10", "program": "dft", "energy_above_hull_meV_per_atom": 0, "magnetic_order": "none"}, "notes_on_the_results": {"notes": ["In r²SCAN+rVV10 the crystal has no gap, or one of under 0.1 eV. Heat that electrons carry, which is most of a good metal's, is left out, and so is their scattering of phonons. In our test, InAs, InSb and black phosphorus, whose calculated gaps are under 0.1 eV, came within 13% of their measured conductivities. Cu, TiC and θ-TaN came within 15% of the lattice's part in published calculations that have that scattering, but W was 4 times as high. Al was about 2 to 3.5 times as high as published even without it. TiN, HfN, TaC and NbC, which were checked for their high values, were 4 to 9 times as high as published lattice parts.", "The conductivity would be 12% higher without four-phonon scattering, and 2% lower in the relaxation-time approximation.", "Our own correction for the longest sound waves, which phono3py's mesh samples poorly, gives 9% of the conductivity.", "The grains' walls are taken to scatter every phonon. The conductivity in grains includes 0.13 W/(m K) of tunnelling, which was calculated again with the walls' scattering added to the modes' widths. The values by axis within one grain include tunnelling.", "Tunnelling isn't calculated again for the mean values without four-phonon scattering and with one isotope of each element, but is held at 0.13 W/(m K).", "By the fitted force constants, the lowest optical mode at Γ is 44 cm⁻¹, with 53% of its kinetic energy on Ba and 40% on As (26% on As1 and 14% on As2); and the lowest mode of the waves that double the cell, at q = (1/2, 1/2, 0), is 39 cm⁻¹, with 52% of its kinetic energy on Ba and 44% on As (28% on As1 and 16% on As2). Under 40 cm⁻¹ the fit can be off by tens of cm⁻¹, and can hide a weak instability. A mode can be low because its atoms are heavy, so these shares needn't show which atom is held most loosely. But a separate calculation by frozen waves gave 13i cm⁻¹ for the lowest mode of the waves that double the cell. So at least one of the two calculations is off there, and the conductivity may be too.", "The fitted force constants give no imaginary phonon.", "Its harmonic spectrum, by frozen waves, leaves it unsettled whether any mode is imaginary. The lowest came out at 13i cm⁻¹ at q = (1/2, 1/2, 1/2)."]}, "run_times": {"this_property": ["Drawing of randomly displaced supercells: 2 s on 4 vCPUs (AMD EPYC).", "r²SCAN+rVV10 single point, 122 runs: from 15 s (48 atoms, 12 k-points) to 99 s (60 atoms, 36 k-points) on 16 vCPUs (AMD EPYC), summing to 82 min.", "phono3py and FourPhonon, phonon Boltzmann transport with three-phonon scattering and randomly sampled four-phonon processes, after a fit of force constants to given forces (12 atoms, 770 three-phonon q-points): 3.5 min on 16 vCPUs (AMD EPYC).", "Together these used 23 vCPU-hours."]}}